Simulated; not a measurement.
{"formula": "MgNi3C", "space_group": "Pm-3m", "property": "vacancy", "of": {"defect": "Mg vacancy", "charge": 0}, "method": {"name": "r²SCAN supercell, relaxed in a fixed cell", "program": "dft", "known_error": "In 25 pure metals the vacancy's energy was 0.3 eV from the measured one on average and up to 1.1 eV off; no alloy or metallic compound was checked, and of magnetic compounds only two oxides, whose O vacancies were 0.3 and 0.9 eV too high."}, "notes": ["It is in a ferromagnetic supercell of 60 atoms that repeats every 9.3 Å.", "In the compound the chemical potential of Mg is at most its element's, and wherever it is lower, the vacancy costs less by as much."], "caution": "Some of these results are doubtful; see the notes after them.", "values": {"formation_energy_with_its_atom_put_in_its_element_eV": 2.01, "the_same_with_no_atom_moved_eV": 2.51, "element_as": "hcp Mg (space group P6_3/mmc)", "change_of_net_moment_muB": null}, "structure": {"cell": {"a": 3.784}, "sites": [["Mg", "1a", 0, 0, 0], ["Ni", "3c", 0, 0.5, 0.5], ["C", "1b", 0.5, 0.5, 0.5]], "relaxed_in": "r²SCAN", "starting_structure": "a calculated one from the Materials Project"}, "ground_state": {"method": "r²SCAN", "program": "dft", "energy_above_hull_meV_per_atom": 53, "magnetic_order": "ferromagnetic", "kind_of_order_is_decided_in_this_method": false}, "notes_on_the_results": {"notes": ["Relaxing moves the nearest atoms: 12 Ni by between 0.77 Å inwards and 0.15 Å outwards. The distances that shorten by 0.4 Å or more, to under 3.6 Å, are 1 Ni–Ni from 3.78 to 2.68 Å, 2 Ni–Ni from 3.78 to 2.93 Å and 1 Ni–Ni from 3.78 to 3.29 Å.", "It changes the crystal's net moment by −6.01 μB. The supercell loses most of its net moment, so a lone defect's effect on the moment may be very different.", "A learned potential (PET-OMat) gave DFT its first guess. It also pushed the atoms around this vacancy to look for other minima, and the lowest that it reached in that way led DFT to the form that counts. Such a search can miss a still lower one. Also relaxed: the same site from its first guess, 0.31 eV higher (its largest move is Ni's 0.05 Å). That comparison is only on the relaxation's coarser k-points.", "The remaining notes are on the crystal's structure and ground state.", "The magnetic order is undecided, since the lowest states are too close to rank with confidence. DFT often gives a metal weak moments that the real one lacks, so this one's may not be real."]}, "run_times": {"this_property": ["The learned potential PET-OMat, relaxations of a supercell with a vacancy (59 atoms, 1 defect position): 92 s on 16 vCPUs (AMD EPYC).", "r²SCAN relaxation in a fixed cell, 4 runs (3×3×3 k-mesh, spin-polarised): from 51 s (59 atoms, 4 steps) to 5.4 min (59 atoms, 7 steps) on 16 vCPUs, summing to 15 min.", "r²SCAN single point, 4 runs: from 18 s (59 atoms, 3×3×3 k-mesh) to 10 min (60 atoms, 240 k-points, spin-polarised) on 16 vCPUs (AMD EPYC), summing to 17 min.", "r²SCAN single point (5 atoms, 324 k-points, spin-polarised): 12 s on 4 vCPUs (AMD EPYC).", "Together these used 8.9 vCPU-hours.", "Its runs, timed or not, include those on the perfect crystal, but not any shared ones behind its element's energy."]}}